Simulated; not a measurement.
{"formula": "Ag2ZnSiTe4", "space_group": "I-42m", "property": "lattice thermal conductivity", "of": {"temperature_K": 300}, "method": {"name": "the phonons' Boltzmann equation with three-phonon, four-phonon and isotope scattering, and wave-like tunnelling between branches, on forces from r²SCAN+rVV10", "program": "The DFT code, phono3py 4.13 and FourPhonon 1.3, with our own scripts for the force constants", "known_error": "In our test of r²SCAN near 300 K on 7 crystals with such strongly damped phonons, it was typically a factor of 1.4 from the measured value, and mostly too low."}, "notes": ["The crystal is taken as perfectly ordered, and any mixing of its elements on one kind of site, as in a solid solution, would usually lower the conductivity, and greatly if their masses differ widely.", "The conductivity is a mean over directions, for the perfect lattice as it is at 0 K, whether or not that survives to this temperature.", "The force constants were fitted to the forces in 140 randomly displaced supercells, with Born charges found by perturbation theory with r²SCAN.", "The strongest bonds set the cubic forces' share, which says little of a loosely held atom.", "The carriers' medians are weighted by the heat that each mode carries, and that of the free path needn't be the product of the other two. These medians follow whichever modes still carry the heat, so more scattering can raise them.", "Branches are counted from the lowest at each wavevector.", "The phonons' mesh has 1,210 wavevectors, and a listed mode's share of the heat is that of all its equivalent wavevectors together. The modes nearest Γ also stand for the longer waves that the mesh misses, so their shares, and those of the lowest frequencies, depend on the mesh. The four-phonon rates are sampled at random, so the lifetime and share of a mode that is scattered mostly that way can be far off.", "Tunnelling between branches is in the conductivity, and is left out of the shares of the heat and of the medians.", "Wavevectors q are in the reciprocal axes of the conventional cell.", "The values leave out spin–orbit coupling.", "The remaining notes are on the crystal's structure and ground state.", "The ground state's two gaps alone don't show whether spin–orbit coupling has inverted the bands.", "r²SCAN+rVV10 puts Cu's and Ag's filled d levels too high, so such a compound's gap is typically 0.6 to 1.1 eV too narrow, and can close.", "With spin–orbit coupling a gap in r²SCAN+rVV10 is usually too narrow, unless the bands are inverted, so it needn't be nearer the real one than the gap without."], "caution": "Some of these results are doubtful; see the notes after them.", "values": {"conductivity_W_per_m_K": 1.2, "conductivity_by_axis_W_per_m_K": {"a": 1.4, "b": 1.4, "c": 0.9}, "isotopically_pure_conductivity_W_per_m_K": 1.2, "conductivity_in_100_nm_grains_W_per_m_K": 0.92, "conductivity_by_axis_within_one_100_nm_grain_W_per_m_K": {"a": 1.1, "b": 1.1, "c": 0.61}, "frequency_below_which_heat_is_carried_in_100_nm_grains_cm-1": {"50%": 39, "90%": 91}, "percent_of_heat_by_the_lowest_three_branches_in_100_nm_grains": 49, "lattice_thermal_diffusivity_mm2_per_s": 0.9, "isochoric_heat_capacity_MJ_per_m3_K": 1.35, "heat_carriers": {"median_free_path_nm": 13, "median_speed_km_per_s": 1.6, "median_lifetime_ps": 10, "percent_of_heat_capacity_that_carries_half_the_heat": 1.4}, "frequency_below_which_heat_is_carried_cm-1": {"50%": 30, "90%": 84}, "percent_of_heat_by_frequency_cm-1": {"0 to 20": 35, "20 to 40": 27, "40 to 60": 15, "60 to 80": 11, "80 to 100": 6, "100 to 120": 2, "over 120": 3}, "percent_of_heat_by_branch": {"1": 18, "2": 22, "3": 21, "4": 3, "5": 4, "6": 4, "7 to 24": 28}, "modes_that_carry_the_most_heat": [{"branch": 3, "at": "q = (1/11, 0, 0)", "equivalent_wavevectors": 4, "frequency_cm-1": 16, "speed_km_per_s": 3.2, "lifetime_ps": 54, "percent_of_heat": 5.1}, {"branch": 3, "at": "q = (0, 0, 1/5)", "equivalent_wavevectors": 2, "frequency_cm-1": 18, "speed_km_per_s": 3.4, "lifetime_ps": 66, "percent_of_heat": 3.9}, {"branch": 1, "at": "q = (1/11, 0, 1/5)", "equivalent_wavevectors": 8, "frequency_cm-1": 10, "speed_km_per_s": 1.3, "lifetime_ps": 110, "percent_of_heat": 3.0}, {"branch": 1, "at": "q = (1/11, 0, 0)", "equivalent_wavevectors": 4, "frequency_cm-1": 9, "speed_km_per_s": 1.7, "lifetime_ps": 110, "percent_of_heat": 3.0}, {"branch": 3, "at": "q = (1/11, 0, 1/5)", "equivalent_wavevectors": 8, "frequency_cm-1": 25, "speed_km_per_s": 3.0, "lifetime_ps": 18, "percent_of_heat": 2.7}, {"branch": 2, "at": "q = (1/11, 0, 0)", "equivalent_wavevectors": 4, "frequency_cm-1": 9, "speed_km_per_s": 1.8, "lifetime_ps": 81, "percent_of_heat": 2.5}, {"branch": 2, "at": "q = (2/11, 1/11, 1/5)", "equivalent_wavevectors": 16, "frequency_cm-1": 19, "speed_km_per_s": 1.6, "lifetime_ps": 28, "percent_of_heat": 1.8}, {"branch": 1, "at": "q = (1/11, 1/11, 0)", "equivalent_wavevectors": 4, "frequency_cm-1": 9, "speed_km_per_s": 1.2, "lifetime_ps": 150, "percent_of_heat": 1.7}], "heat_capacity_weighted_anharmonic_linewidth_percent_of_frequency": 4.1, "cubic_forces_at_classical_thermal_displacements_percent_of_harmonic": 22, "four_phonon_percent_of_heat_carrying_phonons_scattering": 23, "tunnelling_percent_of_conductivity": 9}, "structure": {"cell": {"a": 6.047, "c": 12.875}, "sites": [["Ag", "4d", 0, 0.5, 0.25], ["Zn", "2a", 0, 0, 0], ["Si", "2b", 0, 0, 0.5], ["Te", "8i", 0.2402, 0.2402, 0.3837]], "relaxed_in": "r²SCAN+rVV10", "starting_structure": "a guess, made by putting other elements into a structure that a learned potential had relaxed, and scaling its cell"}, "ground_state": {"method": "r²SCAN+rVV10", "program": "dft", "energy_above_hull_meV_per_atom": 34, "magnetic_order": "none"}, "notes_on_the_results": {"notes": ["The conductivity would be 30% higher without four-phonon scattering, and 1% lower in the relaxation-time approximation.", "Our own correction for the longest sound waves, which phono3py's mesh samples poorly, gives 11% of the conductivity.", "The grains' walls are taken to scatter every phonon. The conductivity in grains includes 0.11 W/(m K) of tunnelling, which was calculated again with the walls' scattering added to the modes' widths. The values by axis within one grain include tunnelling.", "Tunnelling isn't calculated again for the mean values without four-phonon scattering and with one isotope of each element, but is held at 0.11 W/(m K).", "By the fitted force constants, the lowest optical mode at Γ is 34 cm⁻¹, moving the atoms mostly perpendicular to c, with 48% of its kinetic energy on Te, 32% on Ag and 17% on Zn; and the lowest mode of the waves that double the cell, at q = (1/2, 1/2, 0), is 22 cm⁻¹, moving the atoms mostly perpendicular to c, with 57% of its kinetic energy on Ag and 43% on Te. Under 40 cm⁻¹ the fit can be off by tens of cm⁻¹, and can hide a weak instability. A mode can be low because its atoms are heavy, so these shares needn't show which atom is held most loosely.", "At 300 K its phonons are strongly damped. Heat then also shifts their frequencies, which is left out, and can change the value by a third or more.", "A separate calculation of its harmonic spectrum, by frozen waves, found no imaginary mode at its own wavevectors."]}, "run_times": {"this_property": ["Drawing of randomly displaced supercells: 1 s on 4 vCPUs (AMD EPYC).", "r²SCAN+rVV10 single point, 144 runs: from 14 s (32 atoms, 16 k-points) to 80 s (40 atoms, 60 k-points) on 16 vCPUs (AMD EPYC), summing to 72 min.", "r²SCAN DFPT permittivity and Born charges with their ground state (8 atoms, 144 k-points, further k-points of its own for the field's response): 52 s on 16 vCPUs (AMD EPYC).", "phono3py and FourPhonon, phonon Boltzmann transport with three-phonon scattering and randomly sampled four-phonon processes, after a fit of force constants to given forces (8 atoms, 1,210 three-phonon q-points): 3.6 min on 16 vCPUs (AMD EPYC).", "Together these used 21 vCPU-hours."]}}